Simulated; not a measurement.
{"material": "amorphous SiO₂/largely crystalline HfO₂ with an oxide layer of 50% B and 50% Ce", "family": "dipole layers between amorphous silica and largely crystalline hafnia", "design": {"dopant": "B", "codopant": "Ce", "share": 50}, "added_cations_1e14_per_cm2": {"B": 3.63, "Ce": 3.63}, "method": "Learned potentials made this structure. NEP89 quenched the two films, and PET-MAD relaxed them, and then, with every mass set to 25 u, melted the middle of the stack at 5000 K, held it at 3200 K for 4.5 ps, cooled it to 1400 K in 9 ps and then to 100 K, and relaxed it. r²SCAN at 500 eV (PAW, Γ point, dipole correction) then relaxed it for up to 12 steps, towards 0.12 eV/Å. Atoms tagged 0 stayed where the potentials put them, and those tagged 2 moved as one body. The undoped stacks' and crystalline oxides' values were calculated beforehand in the DFT code, with the same PAW files. A threshold shift is the vacuum step of a blank, which is the same stack with a layer of HfO₂, less this stack's.", "check_against_measurements": "This method missed its check: for six elements, differences between mean shifts were 0.32 V off, where 0.25 was allowed and predicting no change gives 0.44. That supports a large change's direction, and not its size. The other quantities are unchecked. No measured shift was compared for B. No measured shift was compared for Ce.", "limits": "There is no silicon channel, gate metal or fixed charge, and the layer was put at the interface by hand. The potentials have no explicit long-range electrostatics. PET-MAD's energies favour large dipoles more than r²SCAN's do, so it probably exaggerates differences between layers. The slab's free faces can set its gap. The melt's height is fixed by an assumed volume for each oxide, which the added thickness mostly repeats.", "note": "This is one small glass. Its step scatters from glass to glass by 0.6 to 1.2 V, depending on the layer, so only the mean of many is a prediction. A state's shares are as the DFT code divides it among the atoms, and another division would give other shares.", "zero_of_the_shifts": "The blank only adds HfO₂ to HfO₂, which should shift nothing, yet its vacuum step lies 0.26 ± 0.05 V from that of the stack with no layer, for an unknown cause. So the zero of these shifts is unsure by about that much, and those from the blank were mostly more negative than the measured ones.", "threshold_shift_of_all_cells_V": {"mean": -0.518, "standard_error": 0.064, "cells": 124, "mean_from_the_stack_with_no_layer": -0.257}, "r2SCAN": {"vacuum_step_hafnia_less_silica_eV": -1.769, "slab_gap_eV": 1.471, "highest_filled_state_shares": {"Si": 0.01, "O": 0.9, "Hf": 0.02, "Ce": 0.06, "B": 0.02}, "lowest_empty_state_shares": {"Si": 0.0, "O": 0.04, "Hf": 0.0, "Ce": 0.96, "B": 0.0}, "threshold_shift_V": 0.226, "largest_force_left_eV_per_angstrom": 0.202, "dopants": {"B": {"effective_coordination_number": 2.98, "oxygen_bond_angstrom": 1.375, "share_of_its_oxygens_on_Si": 0.18, "share_of_its_oxygens_on_Hf": 0.45}, "Ce": {"effective_coordination_number": 5.05, "oxygen_bond_angstrom": 2.263, "share_of_its_oxygens_on_Si": 0.18, "share_of_its_oxygens_on_Hf": 0.59}}, "Si_O_Si_bridges": 44, "oxygens_on_one_Si": 9, "O_O_bonds": 0}, "structure_from_the_learned_potentials": {"cell_angstrom": [10.5, 10.5, 29.0], "elements": "Si O Si Si Si O O O O Si O O Si O O O O O Si O O Si O O Si Si O Si O Si O O O O Si O O Si O Si O O O Si Si O Si Si Si O Si O O O Si O O O O O O O O Si O O O O O Si O O Hf O Hf O O O O O O Hf O O O Hf Hf O Hf O O Hf Hf Hf O O Hf O Hf O O Hf Hf Hf O Hf O O O Hf O O Hf Hf Hf O O O O O O Hf O O Hf O O O O O O O O O O Hf O O Hf Hf O O O O O O Ce B O O O O O B O B B O Ce O O O O Ce Ce O", "tags": "0000100111000100000111001101100111011011100001101100001110011011110010002212121222122121222221112111211221222211221221211221112222211111121111111111111111111111111111", "positions_angstrom": [[8.664, 9.329, 6.219], [10.185, 8.838, 6.158], [7.684, 6.596, 6.072], [7.259, 2.282, 8.498], [7.785, 8.907, 11.613], [2.057, 10.131, 6.14], [5.978, 1.662, 7.704], [2.611, 5.582, 11.327], [4.31, 7.582, 11.901], [2.791, 2.332, 9.132], [9.453, 3.037, 5.225], [3.985, 9.291, 7.615], [4.941, 5.082, 6.245], [10.231, 0.04, 9.544], [10.035, 4.465, 7.474], [1.264, 8.725, 8.204], [8.048, 9.364, 7.739], [1.68, 3.224, 8.271], [7.469, 8.053, 8.539], [6.788, 2.012, 16.363], [3.553, 7.33, 9.465], [2.436, 5.523, 18.856], [6.226, 5.941, 5.729], [8.746, 0.332, 5.609], [5.23, 4.388, 9.192], [3.866, 6.45, 10.806], [8.416, 2.32, 7.383], [9.166, 0.845, 10.493], [4.104, 3.245, 9.333], [5.539, 1.998, 6.158], [4.389, 0.881, 5.888], [0.191, 6.126, 12.26], [0.042, 8.069, 10.511], [7.858, 1.37, 9.692], [3.386, 0.126, 6.93], [2.537, 1.723, 10.634], [0.491, 4.981, 9.899], [2.026, 5.938, 6.093], [8.653, 10.296, 11.632], [4.797, 9.129, 11.68], [6.71, 3.694, 9.12], [6.88, 1.986, 5.236], [7.811, 8.13, 5.471], [4.512, 8.522, 8.916], [0.859, 4.606, 8.388], [9.881, 2.118, 11.183], [2.396, 0.394, 11.598], [1.22, 8.806, 6.582], [1.065, 5.082, 11.412], [5.081, 5.416, 10.449], [9.922, 4.499, 5.845], [8.8, 5.603, 5.45], [1.813, 5.718, 7.694], [5.887, 7.891, 8.398], [10.235, 7.654, 12.075], [1.362, 0.686, 12.78], [6.315, 9.214, 12.234], [4.932, 5.23, 7.849], [3.539, 5.602, 5.627], [2.023, 9.705, 10.549], [0.346, 7.838, 16.138], [0.9, 5.006, 5.329], [4.828, 9.55, 10.12], [0.75, 9.254, 9.658], [7.717, 8.324, 10.093], [8.633, 7.761, 12.36], [4.967, 3.49, 5.934], [1.839, 7.519, 5.84], [0.485, 8.607, 13.125], [8.409, 1.913, 5.812], [7.998, 6.759, 7.687], [3.024, 1.074, 8.173], [6.269, 5.275, 22.249], [7.381, 3.525, 21.958], [6.964, 1.81, 18.323], [10.102, 0.023, 21.761], [0.368, 1.817, 19.926], [7.712, 1.776, 23.772], [8.245, 3.365, 18.602], [4.903, 1.773, 23.724], [10.101, 3.518, 21.757], [3.605, 0.022, 23.348], [1.339, 6.665, 18.216], [2.133, 0.022, 21.956], [7.383, 0.027, 21.959], [0.093, 5.719, 16.443], [1.018, 1.772, 22.238], [5.982, 8.83, 20.188], [1.019, 8.772, 22.24], [2.461, 8.774, 23.77], [2.46, 1.775, 23.764], [8.857, 3.523, 23.346], [1.019, 5.271, 22.239], [10.032, 3.697, 19.556], [2.938, 3.603, 15.675], [6.046, 5.364, 20.028], [6.27, 8.777, 22.247], [0.327, 4.02, 17.726], [7.337, 5.233, 18.423], [8.41, 0.457, 18.845], [4.853, 0.025, 21.764], [4.728, 7.124, 19.636], [10.099, 6.926, 19.59], [8.856, 0.025, 23.347], [7.714, 5.274, 23.775], [4.482, 10.491, 19.684], [10.155, 1.774, 23.717], [4.904, 5.274, 23.723], [2.132, 7.022, 21.957], [6.267, 1.776, 22.248], [3.778, 10.223, 12.375], [5.814, 0.014, 18.154], [3.606, 7.022, 23.349], [3.603, 3.522, 23.348], [10.235, 10.339, 19.586], [10.1, 7.022, 21.757], [4.903, 8.772, 23.72], [8.043, 9.003, 16.736], [2.46, 5.272, 23.769], [3.444, 5.499, 20.179], [0.986, 10.306, 18.006], [8.859, 7.023, 23.348], [7.713, 8.779, 23.774], [5.926, 1.799, 20.142], [4.331, 3.443, 19.728], [5.579, 3.457, 18.179], [4.852, 7.023, 21.764], [10.155, 5.271, 23.714], [4.852, 3.523, 21.765], [2.132, 3.524, 21.952], [10.155, 8.768, 23.716], [2.744, 3.951, 18.434], [1.909, 10.133, 15.529], [0.792, 8.675, 20.169], [3.73, 8.436, 16.25], [7.308, 9.103, 18.517], [3.732, 1.36, 16.754], [7.381, 7.026, 21.964], [1.828, 8.669, 17.05], [5.198, 6.907, 16.321], [3.544, 8.799, 19.198], [9.077, 6.275, 17.764], [6.237, 7.301, 18.153], [4.248, 5.482, 15.165], [0.229, 2.012, 15.633], [8.844, 5.366, 20.027], [10.498, 10.263, 14.328], [10.4, 2.727, 12.303], [9.857, 2.46, 13.54], [4.89, 1.564, 14.391], [0.898, 3.666, 12.166], [6.507, 5.304, 16.537], [0.956, 5.206, 20.06], [7.57, 9.011, 15.454], [8.371, 9.601, 14.514], [10.21, 3.001, 14.813], [2.978, 4.97, 15.47], [3.37, 1.662, 19.554], [5.209, 3.226, 15.85], [8.901, 8.564, 19.565], [10.009, 4.299, 15.134], [1.934, 5.765, 15.666], [6.261, 8.453, 15.298], [1.844, 2.102, 17.251], [4.201, 10.357, 15.107], [3.821, 6.287, 17.938]]}, "structure_after_r2SCAN": {"cell_angstrom": [10.5, 10.5, 29.0], "elements": "Si O Si Si Si O O O O Si O O Si O O O O O Si O O Si O O Si Si O Si O Si O O O O Si O O Si O Si O O O Si Si O Si Si Si O Si O O O Si O O O O O O O O Si O O O O O Si O O Hf O Hf O O O O O O Hf O O O Hf Hf O Hf O O Hf Hf Hf O O Hf O Hf O O Hf Hf Hf O Hf O O O Hf O O Hf Hf Hf O O O O O O Hf O O Hf O O O O O O O O O O Hf O O Hf Hf O O O O O O Ce B O O O O O B O B B O Ce O O O O Ce Ce O", "tags": "0000100111000100000111001101100111011011100001101100001110011011110010002212121222122121222221112111211221222211221221211221112222211111121111111111111111111111111111", "positions_angstrom": [[8.664, 9.329, 6.219], [10.185, 8.838, 6.158], [7.684, 6.596, 6.072], [7.259, 2.282, 8.498], [7.845, 8.894, 11.58], [2.057, 10.131, 6.14], [5.978, 1.662, 7.704], [2.63, 5.634, 11.325], [4.358, 7.613, 11.878], [2.805, 2.346, 9.114], [9.453, 3.037, 5.225], [3.985, 9.291, 7.615], [4.941, 5.082, 6.245], [10.323, 0.112, 9.537], [10.035, 4.465, 7.474], [1.264, 8.725, 8.204], [8.048, 9.364, 7.739], [1.68, 3.224, 8.271], [7.469, 8.053, 8.539], [7.716, 2.372, 15.89], [3.548, 7.347, 9.468], [3.304, 5.854, 18.479], [6.226, 5.941, 5.729], [8.746, 0.332, 5.609], [5.24, 4.395, 9.187], [3.892, 6.47, 10.797], [8.416, 2.32, 7.383], [9.217, 0.883, 10.477], [4.112, 3.258, 9.32], [5.539, 1.998, 6.158], [4.389, 0.881, 5.888], [0.189, 6.125, 12.228], [0.077, 8.133, 10.532], [7.91, 1.428, 9.691], [3.386, 0.126, 6.93], [2.584, 1.74, 10.618], [0.494, 5.022, 9.883], [2.026, 5.938, 6.093], [8.637, 10.282, 11.485], [4.868, 9.141, 11.635], [6.714, 3.7, 9.111], [6.88, 1.986, 5.236], [7.811, 8.13, 5.471], [4.512, 8.522, 8.916], [0.859, 4.606, 8.388], [9.904, 2.107, 11.267], [2.492, 0.414, 11.563], [1.22, 8.806, 6.582], [1.096, 5.11, 11.381], [5.096, 5.426, 10.446], [9.922, 4.499, 5.845], [8.8, 5.603, 5.45], [1.813, 5.718, 7.694], [5.887, 7.891, 8.398], [10.312, 7.687, 12.091], [1.507, 0.673, 12.784], [6.37, 9.213, 12.241], [4.932, 5.23, 7.849], [3.539, 5.602, 5.627], [2.106, 9.713, 10.533], [1.299, 8.394, 15.914], [0.9, 5.006, 5.329], [4.896, 9.561, 10.088], [0.8, 9.294, 9.659], [7.727, 8.207, 10.11], [8.711, 7.818, 12.412], [4.967, 3.49, 5.934], [1.839, 7.519, 5.84], [0.662, 8.538, 13.144], [8.409, 1.913, 5.812], [7.998, 6.759, 7.687], [3.024, 1.074, 8.173], [7.182, 5.672, 21.811], [8.294, 3.922, 21.521], [7.872, 2.201, 17.844], [11.015, 0.42, 21.323], [1.24, 2.223, 19.518], [8.625, 2.173, 23.335], [9.137, 3.754, 18.173], [5.816, 2.17, 23.287], [11.014, 3.915, 21.319], [4.518, 0.42, 22.91], [2.268, 7.036, 17.823], [3.046, 0.419, 21.518], [8.296, 0.425, 21.521], [0.932, 6.026, 16.06], [1.93, 2.17, 21.8], [6.871, 9.209, 19.738], [1.932, 9.17, 21.802], [3.374, 9.171, 23.332], [3.373, 2.172, 23.326], [9.77, 3.92, 22.908], [1.932, 5.668, 21.801], [10.91, 4.09, 19.142], [3.764, 3.894, 15.241], [6.938, 5.742, 19.575], [7.183, 9.174, 21.809], [1.212, 4.48, 17.35], [8.239, 5.63, 17.97], [9.324, 0.826, 18.336], [5.766, 0.423, 21.327], [5.637, 7.475, 19.215], [10.997, 7.336, 19.16], [9.769, 0.422, 22.91], [8.627, 5.671, 23.337], [5.426, 10.89, 19.247], [11.068, 2.171, 23.279], [5.816, 5.671, 23.285], [3.044, 7.42, 21.519], [7.18, 2.173, 21.81], [3.921, 10.305, 12.315], [6.751, 0.381, 17.71], [4.519, 7.419, 22.911], [4.516, 3.92, 22.91], [11.103, 10.763, 19.181], [11.013, 7.419, 21.319], [5.816, 9.17, 23.282], [9.009, 9.298, 16.276], [3.373, 5.67, 23.331], [4.336, 5.884, 19.779], [1.905, 10.789, 17.665], [9.772, 7.42, 22.91], [8.626, 9.176, 23.336], [6.845, 2.169, 19.694], [5.242, 3.81, 19.281], [6.444, 3.783, 17.703], [5.765, 7.42, 21.326], [11.068, 5.668, 23.276], [5.765, 3.92, 21.327], [3.045, 3.922, 21.514], [11.068, 9.165, 23.278], [3.624, 4.294, 18.04], [2.868, 10.576, 15.368], [1.7, 9.069, 19.692], [4.56, 8.729, 15.856], [8.215, 9.459, 18.065], [4.733, 1.735, 16.339], [8.294, 7.424, 21.526], [2.862, 9.075, 16.919], [6.011, 7.191, 15.94], [4.433, 9.206, 18.676], [9.949, 6.715, 17.34], [7.129, 7.659, 17.731], [5.058, 5.781, 14.779], [0.936, 2.363, 15.488], [9.748, 5.768, 19.593], [11.099, 10.164, 14.523], [10.506, 2.762, 12.312], [10.08, 2.638, 13.602], [5.72, 1.886, 13.929], [1.022, 3.66, 12.058], [7.37, 5.647, 16.113], [1.861, 5.596, 19.645], [8.294, 9.371, 15.093], [8.918, 10.058, 14.115], [10.729, 3.251, 14.695], [3.786, 5.26, 15.036], [4.288, 2.012, 19.131], [6.102, 3.541, 15.344], [9.78, 8.964, 19.162], [10.632, 4.593, 14.923], [2.705, 6.034, 15.164], [7.023, 8.807, 15.048], [2.748, 2.394, 16.777], [5.014, 10.69, 14.728], [4.718, 6.627, 17.537]]}, "run_times": ["melt and quench of 2 cells with the learned potential PET-MAD, 64 runs (166 atoms): 3,548 to 6,232 s each on 4 vCPUs (AMD EPYC, Intel Xeon).", "r²SCAN relaxation, 127 runs (166 atoms): 503 to 9,206 s each on 16 vCPUs (AMD EPYC, Intel Xeon).", "HSE06 single point, 4 runs (166 atoms): 653 to 1,732 s each on 16 vCPUs (AMD EPYC, Intel Xeon)."]}